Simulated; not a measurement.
{"formula": "Y6C2PSe3", "space_group": "C2/m", "property": "plasma frequency and Fermi velocity", "method": {"name": "r²SCAN", "program": "The DFT code and BoltzTraP2 26.3.1", "known_error": "In our tests on 28 metals, its plasma frequencies missed the measured ones by 13% in the median and were mostly too high, most of all in the magnets Fe and FeSn, at 1.7 and 2.6 times the measured."}, "notes": ["BoltzTraP2 interpolated the bands from 262 irreducible k-points. The sums over the Fermi surface are at 300 K, without spin–orbit coupling. The plasma frequency is Drude's, unscreened. All electrons are taken to have one mean free path λ, which isn't calculated. Correlations that make electrons heavier are left out."], "values": {"plasma_frequency_eV": 3.01, "rms_fermi_velocity_1e5_m_per_s": 6.53, "resistivity_times_mean_free_path_1e-16_ohm_m2": 36.3, "lowest_plasma_frequency_eV": 2.5, "highest_plasma_frequency_eV": 3.42, "resistivity_times_mean_free_path_along_best_axis_1e-16_ohm_m2": 29.0, "resistivity_times_mean_free_path_along_worst_axis_1e-16_ohm_m2": 51.0}, "structure": {"cell": {"a": 17.236, "b": 3.855, "c": 7.982, "beta": 105.36}, "sites": [["Y", "4i", 0.1675, 0, 0.1202], ["Y", "4i", 0.1783, 0, 0.5587], ["Y", "4i", 0.4825, 0, 0.7492], ["C", "4i", 0.3308, 0, 0.6634], ["P", "2a", 0, 0, 0], ["Se", "2c", 0, 0, 0.5], ["Se", "4i", 0.3372, 0, 0.1677]], "relaxed_in": "r²SCAN", "starting_structure": "a calculated one from the Alexandria database"}, "ground_state": {"method": "r²SCAN", "program": "dft", "energy_above_hull_meV_per_atom": 4, "magnetic_order": "none"}, "notes_on_the_results": {"notes": ["The plasma frequency is 3.42 eV along b, 3.05 at 18° from the normal to the ab plane and 2.50 at 18° from a, with a root mean square of 3.01. On their own k-mesh, these sums have 0.17 states per eV and atom at the Fermi level.", "The resistivity times λ is 29.0 × 10⁻¹⁶ Ω m² along b, 35.1 at 20° from the normal to the ab plane and 51.0 at 20° from a, with a harmonic mean of 36.3."]}, "run_times": {"this_property": ["r²SCAN single point with band energies, 3 runs (12 atoms, 200 k-points): from 13 s (bands at 86 k-points) to 23 s (bands at 320 k-points) on 16 vCPUs (AMD EPYC), summing to 55 s.", "BoltzTraP2, band interpolation and Boltzmann transport, 2 runs (12 atoms, 2 bands): 3 s (86 irreducible k-points) and 3 s (262 irreducible k-points) on 4 vCPUs (Intel Xeon).", "Together these used 15 vCPU-minutes."]}}